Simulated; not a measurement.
{"formula": "CH6ClN2NaO2", "space_group": "Pmn2_1", "property": "band gap", "method": {"name": "HSE06, without phonons or spin–orbit coupling, but for the values that name the coupling", "program": "dft"}, "notes": ["HSE06's band edges were sought on its k-mesh, at points where the ground state's bands lie at or near their edges, and where its own levels pointed to a narrower gap. So a place that symmetry doesn't fix is usually taken from those bands, and is only rough.", "Coordinates of k are in the reciprocal axes of the conventional cell."], "structure": {"cell": {"a": 17.257, "b": 6.354, "c": 5.073}, "sites": [["Na", "2a", 0, 0.0008, 0], ["Na", "2a", 0, 0.4766, 0.0057], ["C", "4b", 0.1622, 0.2544, 0.2087], ["O", "2a", 0, 0.2393, 0.6511], ["O", "2a", 0, 0.7425, 0.3192], ["O", "4b", 0.0895, 0.2376, 0.2026], ["N", "4b", 0.1976, 0.3844, 0.3794], ["N", "4b", 0.2073, 0.1453, 0.0409], ["H", "4b", 0.0441, 0.7446, 0.4397], ["H", "4b", 0.0433, 0.24, 0.5264], ["H", "4b", 0.1652, 0.4708, 0.5054], ["H", "4b", 0.1822, 0.0283, 0.9356], ["H", "4b", 0.2343, 0.8445, 0.5513], ["H", "4b", 0.2559, 0.3807, 0.4025], ["Cl", "4b", 0.1169, 0.733, 0.7868]], "relaxed_in": "r²SCAN+rVV10", "starting_structure": "a measured one from the Crystallography Open Database"}, "values": {"band_gap_eV": 6.57, "gap_type": "indirect", "valence_top_at": "near k = (0, 0, 0.4)", "conduction_bottom_at": "Γ", "least_direct_gap_eV": 6.73, "least_direct_gap_at": "Γ", "band_gap_with_spin_orbit_eV": 6.57}, "ground_state": {"method": "r²SCAN+rVV10", "program": "dft", "energy_above_hull_meV_per_atom": 20, "band_gap_eV": 5.51, "magnetic_order": "none"}, "notes_on_the_results": {"notes": ["Spin–orbit coupling doesn't change the gap in r²SCAN on this structure, and so is taken not to change HSE06's."], "on_the_method": {"known_error": "In our tests on 19 crystals other than halides to which it gave over 6 eV, HSE06 missed the measured gap, mostly an edge of absorption, by 0.65 eV on average, and was usually too narrow."}}, "run_times": {"this_property": ["HSE06 single point with band energies (52 atoms, 12 k-points, bands at 7 k-points): 40 s on 16 vCPUs (AMD EPYC).", "r²SCAN single point (52 atoms, 18 k-points): 23 s on 4 vCPUs (AMD EPYC).", "r²SCAN single point (52 atoms, 80 k-points): 22 s on 16 vCPUs (AMD EPYC).", "r²SCAN single point with band energies, 2 runs (52 atoms, 18 k-points): 12 s (bands at 11 k-points) and 25 s (bands at 49 k-points) on 16 vCPUs (AMD EPYC).", "r²SCAN+SOC single point with band energies (52 atoms, 18 k-points, with a search for the band edges over many further k-points): 2.3 min on 16 vCPUs (AMD EPYC).", "Together these used 65 vCPU-minutes.", "Of these, the runs added for a study of the band edges with spin–orbit coupling (methods run: r²SCAN, r²SCAN+SOC) used 54 vCPU-minutes.", "A calculation may also rest on runs that weren't added for it."]}}